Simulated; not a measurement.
{"formula": "RaAg4S3", "space_group": "Cmcm", "property": "relaxed structure and formation energy", "method": {"name": "r²SCAN", "program": "dft", "known_error": "On compounds other than oxides and halides in our tests, it missed measured formation enthalpies by 0.06 eV per atom and volumes by 1.6% on average."}, "notes": ["A learned potential took the relaxation's first steps, and DFT finished it. No distortion of lower symmetry was looked for, except any that an order of spins or orbitals brings, so the crystal may be unstable against one.", "The values with spin–orbit coupling rest on a further run, with no atom moved. All the others leave it out.", "The hull is built from a list of measured and predicted phases of these elements, in the same method. Most of those were relaxed by a learned potential and then loosely by DFT, which in a few left the potential's cell as it was.", "In our tests the cohesive energies of 22 transition metals missed by 0.4 eV per atom on average, and a compound carries its elements' errors in proportion.", "A label such as Ag1 counts that element's sites, in the structure's order.", "The formation energy is relative to fcc Ag, bcc Ra and orthorhombic S₈.", "Our list of phases has no other structure of this formula, so none was compared.", "Nearly all the compounds of Ra from which the hull is built are copies of like elements' compounds, so a missing competing phase is likelier than usual.", "Radium has no stable isotope, so this crystal is radioactive.", "r²SCAN puts Cu's and Ag's filled d levels too high, so such a compound's gap is typically 0.6 to 1.1 eV too narrow, and can close."], "caution": "Some of these results are doubtful; see the notes after them.", "structure": {"cell": {"a": 4.351, "b": 14.85, "c": 11.259}, "sites": [["Ag", "8f", 0, 0.0004, 0.1276], ["Ag", "8f", 0, 0.3959, 0.0198], ["Ra", "4c", 0, 0.75, 0.25], ["S", "4c", 0, 0.426, 0.25], ["S", "8f", 0, 0.1601, 0.0608]], "relaxed_in": "r²SCAN", "before_relaxation": {"source": "a guess, made by putting other elements into another crystal's structure, with its cell estimated from like compounds, by learned potentials and a fit to DFT's volumes", "space_group": "Cmcm", "cell": {"a": 4.33, "b": 14.765, "c": 11.521}, "sites": [["Ag", "8f", 0, 0.0021, 0.1293], ["Ag", "8f", 0, 0.3934, 0.0269], ["Ra", "4c", 0, 0.7393, 0.25], ["S", "4c", 0, 0.4288, 0.25], ["S", "8f", 0, 0.1611, 0.0581]]}}, "values": {"formation_energy_eV_per_atom": -0.672, "energy_above_hull_meV_per_atom": 19, "cohesive_energy_eV_per_atom": 3.4, "band_gap_eV": 0.53, "gap_is_direct": true, "least_direct_gap_eV": 0.53, "density_g_per_cm3": 6.88, "volume_Å3_per_atom": 22.73, "magnetic_order": "none", "formation_energy_with_spin_orbit_eV_per_atom": -0.669, "band_gap_with_spin_orbit_eV": 0.52, "least_direct_gap_with_spin_orbit_eV": 0.52, "dimensions_of_bonding": 3, "is_polar": false, "nearest_neighbours_Å": {"Ag–S": 2.49, "Ra–S": 3.32}, "neighbours": {"Ag1": "3 S (1 at 2.49 and 2 at 2.80 Å) and 6 Ag at 2.76 to 3.14 Å [1 more S at 3.19 Å]", "Ag2": "3 S (2 at 2.50 and 1 at 2.63 Å) and 5 Ag (2 at 2.94, 1 at 3.12 and 2 at 3.14 Å)", "Ra": "8 S (4 at 3.32, 2 at 3.40 and 2 at 3.75 Å) and 2 Ag at 3.73 Å", "S1": "6 Ag (2 at 2.63 and 4 at 2.80 Å) and 2 Ra at 3.40 Å", "S2": "3 Ag (1 at 2.49 and 2 at 2.50 Å) and 3 Ra (2 at 3.32 and 1 at 3.75 Å)"}, "lowest_mixture_of_other_formulas": [{"formula": "RaAg8S5", "space_group": "P2_1/m", "share_of_atoms": 0.583, "formation_energy_eV_per_atom": -0.46, "structure_is_by_analogy": true}, {"formula": "RaAg2S2", "space_group": "I4_1/amd", "share_of_atoms": 0.417, "formation_energy_eV_per_atom": -1.015, "structure_is_by_analogy": true}], "energy_above_that_mixture_meV_per_atom": 19}, "notes_on_the_results": {"notes": ["With a gap as narrow as this crystal's, r²SCAN can put the wrong valley lowest, as it does in Ge.", "Through its 3 S, Ag1 shares edges with 1 Ag and 1 Ra, and corners with 10 Ag (Ag–S–Ag 65 to 134°) and 5 Ra. Through its 3 S, Ag2 shares edges with 3 Ra, and corners with 9 Ag (Ag–S–Ag 65 to 160°) and 2 Ra. Through its 8 S, Ra shares faces with 2 Ra, edges with 8 Ag and 4 Ra, and corners with 14 Ag.", "The relaxed crystal is itself among the listed phases, one built by analogy with a form of BaCu₄S₃.", "No moments survive from a start with parallel spins.", "The band gap is direct, at Γ."]}, "run_times": {"relaxation_and_ground_state": ["The learned potential PET-MAD, first guess at the structure, which DFT may not use (16 atoms): 10 s on 4 vCPUs (AMD EPYC).", "r²SCAN single point, 4 runs (16 atoms): from 26 s (48 k-points) to 1.9 min (24 k-points, spin-polarised) on 4 vCPUs (Intel Xeon), summing to 4.8 min.", "r²SCAN relaxation (16 atoms, 81 k-points, 7 steps): 2.1 min on 16 vCPUs (Intel Xeon).", "r²SCAN single point with band energies (16 atoms, 80 k-points, bands at 82 k-points): 27 s on 16 vCPUs (Intel Xeon).", "r²SCAN single point with band energies (16 atoms, 80 k-points, bands at 9 k-points): 53 s on 4 vCPUs (Intel Xeon).", "r²SCAN+SOC single point with band energies (16 atoms, 48 k-points, bands at 8 k-points): 1.8 min on 16 vCPUs (Intel Xeon).", "Together these used 94 vCPU-minutes."]}}